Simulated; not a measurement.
{"formula": "SiC", "space_group": "R3m", "property": "a calculation that gave no result", "of": {"calculation": "a switching path"}, "method": {"name": "a switching path, for the crystal as relaxed in r²SCAN", "program": "The DFT code for the ground state"}, "notes": ["The remaining notes are on the crystal's structure and ground state.", "The gap in r²SCAN is typically 20 to 30% too narrow, by our tests."], "structure": {"cell": {"a": 3.079, "c": 143.503}, "sites": [["Si", "3a", 0, 0, 0], ["Si", "3a", 0, 0, 0.0351], ["Si", "3a", 0, 0, 0.0877], ["Si", "3a", 0, 0, 0.1404], ["Si", "3a", 0, 0, 0.193], ["Si", "3a", 0, 0, 0.2456], ["Si", "3a", 0, 0, 0.2983], ["Si", "3a", 0, 0, 0.3509], ["Si", "3a", 0, 0, 0.4035], ["Si", "3a", 0, 0, 0.4386], ["Si", "3a", 0, 0, 0.5088], ["Si", "3a", 0, 0, 0.5439], ["Si", "3a", 0, 0, 0.614], ["Si", "3a", 0, 0, 0.6491], ["Si", "3a", 0, 0, 0.7193], ["Si", "3a", 0, 0, 0.7895], ["Si", "3a", 0, 0, 0.8246], ["Si", "3a", 0, 0, 0.8947], ["Si", "3a", 0, 0, 0.9298], ["C", "3a", 0, 0, 0.0132], ["C", "3a", 0, 0, 0.0483], ["C", "3a", 0, 0, 0.1009], ["C", "3a", 0, 0, 0.1535], ["C", "3a", 0, 0, 0.2062], ["C", "3a", 0, 0, 0.2588], ["C", "3a", 0, 0, 0.3115], ["C", "3a", 0, 0, 0.3641], ["C", "3a", 0, 0, 0.4167], ["C", "3a", 0, 0, 0.4518], ["C", "3a", 0, 0, 0.5219], ["C", "3a", 0, 0, 0.557], ["C", "3a", 0, 0, 0.6272], ["C", "3a", 0, 0, 0.6623], ["C", "3a", 0, 0, 0.7325], ["C", "3a", 0, 0, 0.8026], ["C", "3a", 0, 0, 0.8377], ["C", "3a", 0, 0, 0.9079], ["C", "3a", 0, 0, 0.943]], "relaxed_in": "r²SCAN", "starting_structure": "a calculated one from the Materials Project"}, "ground_state": {"method": "r²SCAN", "program": "dft", "energy_above_hull_meV_per_atom": 0, "magnetic_order": "none"}, "notes_on_the_results": {"notes": ["The polarisation would be the change from a reference, a non-polar structure halfway to the reversed crystal, and each near one that DFT was given couldn't be relaxed, or changed too far as it relaxed. The search went on to far references, which take a large shear, or a shift of over 1.2 Å for some atom or 0.56 Å as a root mean square. A far one, in space group P-1, lies 199 meV per atom above the crystal. It gives no polarisation, since it has no gap, or one under 0.15 eV, in r²SCAN (whose gaps are usually too narrow). A far one, in space group P-1, lies 225 meV per atom above the crystal. It gives no polarisation, since it has no gap, or one under 0.15 eV, in r²SCAN (whose gaps are usually too narrow). Of six far references that were found, DFT was given only the two that a learned potential, PET-OMat, chose after relaxing each itself. No value here is the potential's."]}, "run_times": {"this_calculation": ["r²SCAN relaxation, 13 runs (38 atoms): from 26 s (256 k-points, 4 steps) to 86 s (144 k-points, 6 steps) on 16 vCPUs (AMD EPYC), summing to 12 min.", "r²SCAN single point, 5 runs (38 atoms, 256 k-points): 28 to 34 s each on 16 vCPUs (AMD EPYC), summing to 2.6 min.", "The learned potential PET-OMat, screening of polarisation-switching paths (38 atoms, 6 paths): 2.1 min on 4 vCPUs (AMD EPYC).", "Together these used 3.9 vCPU-hours."]}}